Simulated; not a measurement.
{"formula": "Pr4Si2O7Se3", "space_group": "I4_1/amd", "property": "effective masses", "method": {"name": "r²SCAN without spin–orbit coupling or phonons, as the bare bands' conductivity masses, averaged over each edge's carriers at 300 K", "program": "Our DFT code and BoltzTraP2 26.3.1", "known_error": "We have no test with 4f electrons in the core, and in our tests against HSE06 with spin–orbit coupling, r²SCAN's mean masses were 8% off for the electrons of 12 semiconductors and 13% off for the holes of nine, which were mostly too light."}, "notes": ["A carrier's mass is the harmonic mean over directions.", "The distance to the next band is the least at one k-point, among the states within 0.1 eV of the edge.", "A density-of-states mass gives the effective density of states at 300 K, and can lie under the conductivity mass where a band isn't parabolic.", "Real 4f levels, which are left out, can lie within the gap, and then take the place of a band edge.", "Coordinates of k are in the reciprocal axes of the conventional cell.", "The remaining notes are on the crystal's structure and ground state.", "Pr is calculated as trivalent, with its 4f electrons held in the core, so their moment and levels are left out. Its PAW file is pslibrary's, regenerated with an added f projector that was set by agreement with VASP.", "Pr's filled 4f level can really lie above the anions' bands, and narrow the gap greatly.", "The gap in r²SCAN is usually too narrow, unless a real 4f level lies inside it."], "values": {"electron_mass_mₑ": 1.7, "electron_masses_by_direction_mₑ": {"in the ab plane": 2.8, "along c": 0.97}, "electron_density_of_states_mass_mₑ": 3.8, "effective_density_of_conduction_states_at_300_K_per_cm3": 1.9e+20, "conduction_bottom_at": "near k = (0.33, 0.33, 0)", "distance_to_the_next_conduction_band_eV": 0.0, "hole_mass_mₑ": 1.2, "hole_masses_by_direction_mₑ": {"in the ab plane": 1.4, "along c": 0.97}, "hole_density_of_states_mass_mₑ": 1.1, "effective_density_of_valence_states_at_300_K_per_cm3": 2.8e+19, "valence_top_at": "Γ", "distance_to_the_next_valence_band_eV": 0.1}, "structure": {"origin_choice": 2, "cell": {"a": 12.203, "c": 14.601}, "sites": [["Pr", "16g", 0.1722, 0.4222, 0.875], ["Pr", "16h", 0, 0.0097, 0.3343], ["Si", "16h", 0, 0.1261, 0.094], ["O", "8e", 0, 0.25, 0.1385], ["O", "16h", 0, 0.0256, 0.1695], ["O", "32i", 0.1168, 0.1094, 0.0416], ["Se", "4a", 0, 0.75, 0.125], ["Se", "4b", 0, 0.25, 0.375], ["Se", "16f", 0.3532, 0, 0]], "relaxed_in": "r²SCAN", "starting_structure": "a calculated one from the Materials Project"}, "ground_state": {"method": "r²SCAN", "program": "our DFT code", "energy_above_hull_meV_per_atom": 0, "magnetic_order_without_4f_moments": "none"}, "run_times": {"this_property": ["Our DFT code, r²SCAN single point with band energies, 5 runs (64 atoms, 2×2×2 k-mesh): from 25 s (bands at 12 k-points) to 6.2 min (bands at 320 k-points) on 16 vCPUs, summing to 16 min.", "Our DFT code, r²SCAN single point with band energies (64 atoms, 2×2×2 k-mesh, bands at 1 k-point): 33 s on 4 vCPUs (AMD EPYC).", "BoltzTraP2, band interpolation and Boltzmann transport (64 atoms, 10 bands, 255 irreducible k-points): 3 s on 4 vCPUs (AMD EPYC).", "Together these used 4.3 vCPU-hours."]}}